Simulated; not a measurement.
{"formula": "Sr2MgAg3As4", "space_group": "P-4m2", "property": "plasma frequency and Fermi velocity", "method": {"name": "r²SCAN", "program": "The DFT code and BoltzTraP2 26.3.1", "known_error": "In our tests on 28 metals, its plasma frequencies missed the measured ones by 13% in the median and were mostly too high, most of all in the magnets Fe and FeSn, at 1.7 and 2.6 times the measured."}, "notes": ["BoltzTraP2 interpolated the bands from 594 irreducible k-points. The sums over the Fermi surface are at 300 K, without spin–orbit coupling. The plasma frequency is Drude's, unscreened. All electrons are taken to have one mean free path λ, which isn't calculated. Correlations that make electrons heavier are left out."], "values": {"plasma_frequency_eV": 4.12, "rms_fermi_velocity_1e5_m_per_s": 10.5, "resistivity_times_mean_free_path_1e-16_ohm_m2": 31.6, "lowest_plasma_frequency_eV": 0.39, "highest_plasma_frequency_eV": 5.04, "resistivity_times_mean_free_path_along_best_axis_1e-16_ohm_m2": 21.1, "resistivity_times_mean_free_path_along_worst_axis_1e-16_ohm_m2": null}, "structure": {"cell": {"a": 4.503, "c": 11.139}, "sites": [["Sr", "2g", 0, 0.5, 0.2642], ["Mg", "1a", 0, 0, 0], ["Ag", "1b", 0.5, 0.5, 0], ["Ag", "2g", 0, 0.5, 0.6303], ["As", "1c", 0.5, 0.5, 0.5], ["As", "1d", 0, 0, 0.5], ["As", "2g", 0, 0.5, 0.8614]], "relaxed_in": "r²SCAN", "starting_structure": "a calculated one from the Alexandria database"}, "ground_state": {"method": "r²SCAN", "program": "dft", "energy_above_hull_meV_per_atom": 82, "magnetic_order": "none"}, "notes_on_the_results": {"notes": ["The plasma frequency is 5.04 eV in the ab plane and 0.39 along c, with a root mean square of 4.12. On their own k-mesh, these sums have 0.13 states per eV and atom at the Fermi level.", "The resistivity times λ is 21.1 × 10⁻¹⁶ Ω m² in the ab plane and 2600 along c, with a harmonic mean of 31.6. A product of over 999 isn't given as a value, since it is only rough, and the k-mesh's noise can make it far too low."]}, "run_times": {"this_property": ["r²SCAN single point with band energies (10 atoms, 196 k-points, bands at 42 k-points): 32 s on 4 vCPUs (AMD EPYC).", "r²SCAN single point with band energies, 6 runs (10 atoms, 196 k-points): from 15 s (bands at 234 k-points) to 42 s (bands at 320 k-points) on 16 vCPUs (AMD EPYC), summing to 2.9 min.", "BoltzTraP2, band interpolation and Boltzmann transport, 4 runs (10 atoms, 5 bands): from 4 s (42 irreducible k-points) to 9 s (594 irreducible k-points) on 4 vCPUs (AMD EPYC), summing to 23 s.", "Together these used 50 vCPU-minutes."]}}